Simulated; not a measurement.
{"formula": "LaRh2Sb", "space_group": "Pnma", "property": "electric field gradients and quadrupole couplings", "method": {"name": "r²SCAN", "program": "dft", "known_error": "In our tests on 74 crystals, 83 quadrupole couplings of various elements lay typically 10% from the measured ones, and within 25% four times in five, though small ones can be far off."}, "notes": ["The gradients are for atoms at rest. Vzz is the tensor's principal value of largest size. A coupling is the size of eQVzz/h, for the isotope's tabulated quadrupole moment Q (Stone, IAEA, INDC(NDS)-0833, 2021).", "Spin–orbit coupling is left out, which can move the gradients at and beside Sb. In our tests it moved some heavy elements' by next to nothing, and Bi's in Bi₂Se₃ by over half."], "caution": "Some of these results are doubtful; see the notes after them.", "structure": {"cell": {"a": 7.89, "b": 6.917, "c": 6.185}, "sites": [["La", "4c", 0.0347, 0.25, 0.1715], ["Rh", "8d", 0.1655, 0.0488, 0.5878], ["Sb", "4c", 0.3764, 0.25, 0.8299]], "relaxed_in": "r²SCAN", "starting_structure": "a calculated one from the Alexandria database"}, "values": {"sites": {"La": {"Vzz_1e21_V_per_m2": 5.85, "asymmetry": 0.62, "isotope": "139La", "quadrupole_coupling_size_MHz": 29.2, "highest_NQR_line_MHz": 5.99}, "Rh": {"Vzz_1e21_V_per_m2": 5.67, "asymmetry": 0.61}, "Sb": {"Vzz_1e21_V_per_m2": 8.25, "asymmetry": 0.76, "Vzz_axis": "at 66° to its shortest bond (to Rh)", "isotope": "121Sb", "quadrupole_coupling_size_MHz": 108, "highest_NQR_line_MHz": 29.8}}}, "ground_state": {"method": "r²SCAN", "program": "dft", "energy_above_hull_meV_per_atom": 5, "magnetic_order": "none"}, "notes_on_the_results": {"notes": ["By Löwdin's projections, Sb's p orbital along the axis of Vzz holds 1.12 electrons, and the two across it 1.16 each on average. These counts move charge from anions to cations, so they compare only between sites with like neighbours, and to about 0.03 electron. In our tests an imbalance of under 0.2 electron followed the gradient poorly.", "At La and Rh, a coarser mesh of k-points may change the gradient by up to a quarter, or by 0.04 × 10²¹ V/m² where it is small."]}, "run_times": {"this_property": ["r²SCAN single point with electric field gradients, 2 runs (16 atoms): 16 s (280 k-points) and 24 s (560 k-points) on 16 vCPUs (AMD EPYC).", "r²SCAN single point (16 atoms, 280 k-points): 25 s on 16 vCPUs (AMD EPYC).", "Together these used 17 vCPU-minutes."]}}